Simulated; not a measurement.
{"formula": "NaTlHgS2", "space_group": "C2/m", "property": "band gap", "method": {"name": "HSE06, without phonons or spin–orbit coupling, but for the values that name the coupling", "program": "dft", "known_error": "In our tests on 150 semiconductors to which it gave 1 to 4 eV, HSE06 missed the measured gap by 0.3 eV on average, and was up to about 1 eV too narrow in ionic ones."}, "notes": ["HSE06's band edges were sought on its k-mesh, at points where the ground state's bands lie at or near their edges, and where its own levels pointed to a narrower gap. So a place that symmetry doesn't fix is usually taken from those bands, and is only rough.", "The change that spin–orbit coupling makes to the gap is from HSE06 made self-consistent with it.", "Coordinates of k are in the reciprocal axes of the conventional cell."], "values": {"band_gap_eV": 1.59, "gap_type": "indirect", "valence_top_at": "near k = (0, 0.15, 0)", "conduction_bottom_at": "near k = (0.53, 0, −0.03)", "least_direct_gap_eV": 1.82, "least_direct_gap_at": "near k = (0.54, 0, −0.17)", "band_gap_with_spin_orbit_eV": 1.55, "least_direct_gap_with_spin_orbit_eV": 1.79}, "structure": {"cell": {"a": 16.044, "b": 4.219, "c": 8.019, "beta": 103.3}, "sites": [["Na", "4i", 0.1535, 0, 0.0487], ["Tl", "4i", 0.2208, 0, 0.6414], ["Hg", "4i", 0.503, 0, 0.7106], ["S", "4i", 0.0822, 0, 0.3286], ["S", "4i", 0.3418, 0, 0.1642]], "relaxed_in": "r²SCAN+rVV10", "starting_structure": "a calculated one from the Alexandria database"}, "ground_state": {"method": "r²SCAN+rVV10", "program": "dft", "energy_above_hull_meV_per_atom": 67, "band_gap_eV": 1.17, "band_gap_with_spin_orbit_eV": 1.14, "magnetic_order": "none"}, "run_times": {"this_property": ["HSE06 single point with band energies, 2 runs (10 atoms): 13 s (15 k-points, bands at 3 k-points) and 24 s (80 k-points, bands at 5 k-points) on 16 vCPUs (Intel Xeon).", "HSE06+SOC single point with band energies (10 atoms, 15 k-points, bands at 3 k-points): 50 s on 16 vCPUs (Intel Xeon).", "Together these used 23 vCPU-minutes."]}}